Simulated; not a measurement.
{"formula": "ZrMn4P2", "space_group": "P4_2/mnm", "property": "electric field gradients and quadrupole couplings", "method": {"name": "r²SCAN", "program": "dft", "known_error": "In our tests on 74 crystals, none a known magnet or with a U, 83 quadrupole couplings lay typically 10% from the measured ones, but small ones can be far off, and in four salts with nearly degenerate d orbitals Fe's Mössbauer splittings were mostly 1.6 to 3 times too large."}, "notes": ["The gradients are for atoms at rest. Vzz is the tensor's principal value of largest size. A coupling is the size of eQVzz/h, for the isotope's tabulated quadrupole moment Q (Stone, IAEA, INDC(NDS)-0833, 2021).", "The gradients are those of the magnetic state, whose order, uneven filling of the orbitals or slight distortion can give a site a gradient or an asymmetry that the structure's symmetry forbids. Where it makes a site's atoms differ, the largest is given. An NQR line leaves out the hyperfine field of that order, which would split it.", "The remaining notes are on the crystal's structure and ground state.", "r²SCAN can give a metal moments that are too large, or that the real one lacks, and can choose the wrong order."], "caution": "Some of these results are doubtful; see the notes after them.", "values": {"sites": {"Zr": {"Vzz_1e21_V_per_m2": 0.98, "asymmetry": 0.36, "isotope": "91Zr", "quadrupole_coupling_size_MHz": 4.17, "highest_NQR_line_MHz": 1.22}, "Mn": {"Vzz_1e21_V_per_m2": -3.23, "asymmetry": 0.24, "Vzz_axis": "at right angles to c (towards a neighbouring Mn)", "isotope": "55Mn", "quadrupole_coupling_size_MHz": 25.8, "highest_NQR_line_MHz": 7.64}, "P": {"Vzz_1e21_V_per_m2": 1.77, "asymmetry": 0.28}}}, "structure": {"cell": {"a": 7.019, "c": 3.748}, "sites": [["Zr", "2a", 0, 0, 0], ["Mn", "8i", 0.1564, 0.5899, 0], ["P", "4f", 0.2898, 0.2898, 0]], "relaxed_in": "r²SCAN", "starting_structure": "a calculated one, made by putting other elements into a structure from the Materials Project or the Crystallography Open Database and relaxing it with the learned potential PET-OMat"}, "ground_state": {"method": "r²SCAN", "program": "dft", "energy_above_hull_meV_per_atom": 39, "magnetic_order": "antiferromagnetic"}, "notes_on_the_results": {"notes": ["By Löwdin's projections, Mn's d orbitals hold 5.90 electrons, and dxy + dx²−y² − (dxz + dyz)/2 − dz² is −0.11, with z along the axis of Vzz. These counts move charge from anions to cations, so they compare only between sites with like neighbours, and to about 0.03 electron. A positive imbalance makes Vzz more positive, but uneven p orbitals, which aren't counted, often outweigh it.", "At Zr and P, a coarser mesh of k-points may change the gradient by up to a quarter, or by 0.04 × 10²¹ V/m² where it is small."]}, "run_times": {"this_property": ["r²SCAN single point with electric field gradients, 2 runs (14 atoms, spin-polarised): 39 s (450 k-points) and 77 s (1,000 k-points) on 16 vCPUs (AMD EPYC).", "r²SCAN single point (14 atoms, 512 k-points, spin-polarised): 69 s on 16 vCPUs (AMD EPYC).", "Together these used 49 vCPU-minutes."]}}